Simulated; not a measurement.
{"formula": "Rb2TaSCl5", "space_group": "I4mm", "property": "band gap", "method": {"name": "HSE06, without phonons or spin–orbit coupling, but for the values that name the coupling", "program": "dft", "known_error": "We have no test on such crystals, and in our tests on other compounds of early transition metals HSE06 was usually wider than the measured gap, mostly an edge of absorption, by 0.4 to 1.0 eV."}, "notes": ["The change that spin–orbit coupling makes to the gap is from HSE06 made self-consistent with it.", "Coordinates of k are in the reciprocal axes of the conventional cell."], "values": {"band_gap_eV": 3.29, "gap_type": "direct", "valence_top_at": "Γ", "conduction_bottom_at": "Γ", "least_direct_gap_eV": 3.29, "band_gap_with_spin_orbit_eV": 3.25, "least_direct_gap_with_spin_orbit_eV": 3.25}, "structure": {"cell": {"a": 6.941, "c": 10.216}, "sites": [["Rb", "4b", 0, 0.5, 0], ["Ta", "2a", 0, 0, 0.2285], ["S", "2a", 0, 0, 0.0129], ["Cl", "2a", 0, 0, 0.4825], ["Cl", "8c", 0.2429, 0.2429, 0.2538]], "relaxed_in": "r²SCAN+rVV10", "starting_structure": "a calculated one from the Alexandria database"}, "ground_state": {"method": "r²SCAN+rVV10", "program": "dft", "energy_above_hull_meV_per_atom": 0, "band_gap_eV": 2.49, "band_gap_with_spin_orbit_eV": 2.45, "magnetic_order": "none"}, "notes_on_the_results": {"notes": ["The conduction bands are as low at the zone-boundary point k = (0, 0, 1), to within 0.01 eV."]}, "run_times": {"this_property": ["HSE06 single point with band energies (9 atoms, 75 k-points, bands at 5 k-points): 22 s on 16 vCPUs (Intel Xeon).", "HSE06 single point (9 atoms, 16 k-points): 7 s on 16 vCPUs (Intel Xeon).", "HSE06+SOC single point (9 atoms, 16 k-points): 16 s on 16 vCPUs (AMD EPYC).", "Together these used 12 vCPU-minutes."]}}